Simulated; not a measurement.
{"property": "binding of a point defect to a dislocation", "host": "GaN", "host_structure": "wurtzite", "dislocation": "perfect basal screw dislocation", "burgers_vector": "1/3⟨11-20⟩, 3.18 Å long", "line": "⟨11-20⟩", "form": "shuffle set, in the middle of a six-membered ring (rings as seen along the line)", "defect": "Cd in place of Ga", "series": ["Substitutes for Ga, and its vacancy, at the perfect basal screw dislocation (shuffle set) in GaN, by defect", "Cd in place of Ga at the dislocations of GaN, by dislocation"], "definition": "The defect's energy in the perfect crystal less that at its best place found at the core, each over the same cell without it, so that a positive value means attraction. The defect is defined by the atoms added and removed, and may take any shape. The main value has the Fermi level at the middle of each method's own gap, and on each side the charge that HSE06 makes stable there, among those found. The cores' own bands keep their filling.", "cell": "A periodic cell of 576 atoms, 12.7 Å long along the line, has two straight dislocations of opposite sign. Each lies 16 Å from the nearest other, and the cell was strained to cancel its mean stress, except along the line. They were begun undissociated, and the cell is too small for widely split partials. One dislocation takes the defect.", "method": "Plane-wave PAW DFT in our DFT code, at 0 K, with no vibrations or spin–orbit coupling. Every run has a cutoff of 330 eV (the middle of its fade, and below the program's default for many elements) and Gaussian smearing of 0.01 eV. r²SCAN relaxed the structures, at its own lattice. The values in HSE06 and a dielectric-dependent r²SCAN hybrid (18.4% exact exchange, which is 1/ε∞ in r²SCAN) are single points on those. Each supercell's energy follows our DFT code's search for lower electronic states, magnetic ones included. The reference is a perfect supercell of 576 atoms with the same length along the line. Forces are under 0.02 eV/Å, at the k-point (¼, ¼, ¼). Charged cells have Kumagai and Oba's correction, with r²SCAN's static permittivity (a mean of 9.9), and the two cells are aligned by the potential at the atoms farthest from the cores. A charge counts only where our own test finds its carriers bound to the defect, and not spread through the cell or along a core. A carrier that only a hybrid's own relaxation would trap is missed.", "search": "At the core the learned potential PET-MAD made 57 relaxations, from unlike sites and from random leaps. At each charge of the main search another learned potential relaxed 35 starts. DFT relaxed 13 structures: the lowest of those and some sites picked for their strain or bonding, and at other charges its own lowest and some with a bond opened. The perfect crystal was searched likewise, with 6 in DFT.", "known_errors": "This kind of calculation missed its small check against measurements. In Si, r²SCAN binds neutral O 44% and neutral B 90% more strongly than measured, and neutral Au 53% more weakly, though measurements average over sites. A weaker check of sites, mostly against images of nitride alloys, passed with 9 of 10: in eight cases in GaN, AlN and diamond (four from one experiment) r²SCAN puts the solute on the observed side of the core, as its size alone would, and in GaN it picks the dislocation that gathers more Al, but not the one that gathers more Mg. Binding energies in other hosts, and the charge levels, are unchecked. In 15 repeats, a cell with 1.8 times the atoms changed r²SCAN's binding by 0.025 eV (3%) on average, and by up to 0.08 eV (20%) for a charged dopant in GaAs. In 5, a longer line changed it by 0.016 eV (1%) on average. In 29 random cases, two searches from different seeds, one twice as wide and neither with exchanges of atoms, gave main values within 0.05 eV in 25. For a vacancy and an interstitial in SiC they differed by 0.6 and 0.7 eV (19 and 66%). In 6 cases the energy at some charge differed by over 0.1 eV, so the other charges and the levels are less sure. On 67 bindings in 14 semiconductors, r²SCAN in VASP differed by 0.024 eV (2%) on average, and at most by 0.18 eV (43%), for Cu in InP. That leaves out five in which VASP ended in another spin state, and those in which it gave no value. In 58 tests of r²SCAN, PBEsol and RPBE on small cells, these settings gave forces within 0.5% of those at 600 eV with the default cores.", "charge": {"at_the_core": -1, "in_the_perfect_crystal": -1}, "binding_energy_eV": {"r²SCAN": 1.14, "HSE06": 1.12, "dielectric-dependent r²SCAN hybrid": 1.18}, "agreement": "All find attraction. They span 0.06 eV, or 5% of their mean size.", "by_charge": {"+3": {"r²SCAN at the core": "leaves holes in a band", "r²SCAN in the perfect crystal": "leaves holes in a band"}, "+1": {"r²SCAN at the core": "4 N at 2.20–2.31 Å, 2.0 μB, but not stable while the clean core is neutral, so the core itself may hold these carriers", "r²SCAN in the perfect crystal": "4 N at 2.15–2.19 Å, 2.0 μB, and metastable, as freeing carriers to a band gains 0.06 eV"}, "0": {"r²SCAN at the core": "4 N at 2.19–2.26 Å, 1.0 μB", "r²SCAN in the perfect crystal": "4 N at 2.16–2.20 Å, 1.0 μB", "binding_eV": {"r²SCAN": 1.55, "HSE06": 1.6}}, "−1": {"r²SCAN at the core": "4 N at 2.21–2.28 Å, 0.0 μB", "r²SCAN in the perfect crystal": "4 N at 2.18 Å, 0.0 μB", "binding_eV": {"r²SCAN": 1.14, "HSE06": 1.12}}}, "charge_levels": {"about": "Transitions between the charges that count, in eV above the perfect crystal's valence edge, so with no shallow, hydrogen-like ones. HSE06 has only the charges that r²SCAN makes stable in or near its gap, at the core or in the crystal. The core's are given only within the window in which the clean core stays neutral, as judged by the clean array's bands and by opening a bond to trap two carriers, with like trials of one. Here it's narrowed by a deeper trap, which separate runs found by relaxing a guest's charged form without the guest.", "r²SCAN": {"crystal's_gap": 2.37, "in_the_perfect_crystal": {"0/−1": 0.23}, "window": [0.16, 2.15], "at_the_core": {"0/−1": 0.64}, "binding_eV_with_the_Fermi_level_at_the_window's_ends": [1.55, 1.14]}, "HSE06": {"crystal's_gap": 3.21, "in_the_perfect_crystal": {"0/−1": 0.41}, "window": [0.24, 2.98], "at_the_core": {"0/−1": 0.89}, "binding_eV_with_the_Fermi_level_at_the_window's_ends": [1.6, 1.12]}}, "by_place": {"about": "r²SCAN's binding at each unlike place that it relaxed, with the charge −1 there and in the perfect crystal.", "columns": ["x from the core's middle (Å)", "y", "the clean site's volume (% over the crystal's)", "nearest atoms", "binding (eV)"], "rows": [[1.0, -0.8, 2.1, "4 N at 2.21–2.28 Å", 1.14], [-0.8, 1.7, 2.1, "4 N at 2.20–2.29 Å", 0.91], [-1.8, -0.8, 0.2, "4 N at 2.17–2.33 Å", 0.82], [1.9, 1.7, -0.8, "4 N at 2.18–2.26 Å", 0.58], [7.5, -8.6, 0.0, "4 N at 2.18 Å", 0.01, "between the dislocations"]]}, "structures_in_r²SCAN": {"about": "Of the main states. Atoms are given in Å from the guest, with z along the line, and at the core y normal to (0001). The crystal's nearest neighbours are 1.95 Å apart. A Löwdin charge depends on its basis, and suits only a comparison of the two places.", "clean_core": {"period_ang": 3.18, "in_6.37_ang_of_line": {"rings_of_3_4_5_or_7_atoms": {}, "atoms_without_their_four_usual_neighbours": {}}, "shortest_and_longest_bonds_ang": {"Ga–N": [1.9, 2.14]}, "least_and_greatest_bond_angle_deg": [91, 130]}, "at_the_core": {"ang_from_the_core's_middle": 1.3, "clean_site's_Voronoi_volume_percent_over_the_crystal's": 2.1, "clean_site's_neighbours": {"N": 4}, "electron's_potential_energy_at_the_clean_site_over_the_far_atoms'_eV": -0.34, "nearest_atoms": "4 N at 2.21–2.28 Å", "ang_off_its_site": 0.03, "host_atoms_that_moved_over_0.3_bonds": 0, "Lowdin_charge_e": 1.54, "moment_added_to_the_cell_muB": 0.0, "charge_correction_eV": 0.09, "atoms": ["Cd 0.00 0.00 0.00", "N 1.12 -0.69 1.77", "N 1.08 -0.74 -1.80", "N -1.94 -0.71 -0.96", "N -0.02 2.13 0.83", "Ga -2.78 0.01 0.56", "Ga 0.94 2.59 -0.81", "N -1.72 -0.64 2.34", "N -0.03 1.91 -2.43", "Ga 1.01 -2.58 1.44", "Ga 2.80 -0.03 -1.42", "Ga 0.05 0.00 3.21", "Ga 0.01 -0.04 -3.22", "N 0.04 -3.22 -0.23", "Ga -1.81 -2.60 -0.65", "Ga 1.00 -2.63 -1.80", "Ga 2.86 -0.01 1.82", "N -2.81 1.92 -0.06", "Ga -1.80 2.61 1.42"]}, "in_the_perfect_crystal": {"nearest_atoms": "4 N at 2.18 Å", "ang_off_its_site": 0.01, "host_atoms_that_moved_over_0.3_bonds": 0, "Lowdin_charge_e": 1.54, "moment_added_to_the_cell_muB": 0.0, "charge_correction_eV": 0.1, "atoms": ["Cd 0.00 0.00 0.00", "N -1.04 -0.72 1.78", "N -1.04 -0.73 -1.78", "N 2.06 -0.73 0.00", "N 0.00 2.18 0.00", "Ga 1.84 2.62 0.00", "Ga -0.02 -0.02 -3.20", "Ga -0.93 2.62 -1.60", "Ga -0.02 -0.02 3.20", "Ga -0.93 2.62 1.60", "Ga 1.86 -2.61 0.00", "Ga 2.79 -0.02 -1.59", "Ga 2.79 -0.02 1.59", "Ga -0.94 -2.61 -1.61", "Ga -0.94 -2.61 1.61", "Ga -2.78 -0.02 -1.61", "Ga -2.78 -0.02 1.62", "N 0.00 -3.23 0.00"]}}, "run_times": ["r²SCAN relaxation of the host alone in the dipole's cell, with a search for lower electronic states, in our DFT code (576 atoms): 417 s on 32 vCPUs (AMD EPYC).", "a search of a defect's sites and shapes, with the learned potential PET-MAD, 2 runs (576 atoms): 302 to 315 s each on 16 vCPUs (Intel Xeon).", "r²SCAN relaxation of the defect in the dipole's cell, with a search for lower electronic states, in our DFT code, 13 runs (576 atoms): 28 to 366 s each on one H100.", "relaxations with a learned potential, and not DFT, 8 runs (576 atoms): 5 to 20 s each on one shared H100.", "HSE06 single point of the defect in the dipole's cell, with a search for lower electronic states, in our DFT code, 3 runs (576 atoms): 62 to 146 s each on one H100.", "HSE06 single point of the host alone in the dipole's cell, with a search for lower electronic states, in our DFT code (576 atoms): 57 s on one H200.", "r²SCAN relaxation of carriers that the clean core traps, in the dipole's cell, with a search for lower electronic states, in our DFT code, 4 runs (576 atoms): 450 to 2,179 s each on 32 vCPUs (AMD EPYC, Intel Xeon).", "dielectric-dependent r²SCAN hybrid single point of the defect in the dipole's cell, with a search for lower electronic states, in our DFT code (576 atoms): 77 s on one H100.", "dielectric-dependent r²SCAN hybrid single point of the host alone in the dipole's cell, with a search for lower electronic states, in our DFT code (576 atoms): 71 s on one H200.", "r²SCAN relaxation of the host alone in the perfect supercell, with a search for lower electronic states, in our DFT code (576 atoms): 513 s on 32 vCPUs (AMD EPYC).", "r²SCAN relaxation of the defect in the perfect supercell, with a search for lower electronic states, in our DFT code, 6 runs (576 atoms): 29 to 249 s each on one H100.", "HSE06 single point of the defect in the perfect supercell, with a search for lower electronic states, in our DFT code, 3 runs (576 atoms): 62 to 235 s each on one H100.", "HSE06 single point of the host alone in the perfect supercell, with a search for lower electronic states, in our DFT code (576 atoms): 57 s on one H200.", "dielectric-dependent r²SCAN hybrid single point of the defect in the perfect supercell, with a search for lower electronic states, in our DFT code (576 atoms): 77 s on one H100.", "dielectric-dependent r²SCAN hybrid single point of the host alone in the perfect supercell, with a search for lower electronic states, in our DFT code (576 atoms): 70 s on one H200."]}